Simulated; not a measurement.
{"formula": "ScNb2Al4", "space_group": "I4/mmm", "property": "orbital make-up of the electronic states", "method": {"name": "r²SCAN, with Löwdin's projections of the states", "program": "our DFT code", "known_error": "In our tests on 61 crystals, our DFT code and VASP agreed within 0.05 eV on a centre and 1 point on a share nine times in ten, but another choice of orbitals often changes a share by 10 to 60% of itself, and typically moves a centre by 0.1 eV, or by 0.3 for an early metal's d and 0.7 for a metal's p."}, "notes": ["Our DFT code projects the states on free atoms' orbitals, made orthogonal by Löwdin's method, and our own script averages over energy, so counts and shares are approximate.", "A shell's centre is the mean energy of the middle 80% of its filled states, over all its element's atoms, and its marks are the means around their 10% and 90% points. Its count includes its share of the bonds, so a formally empty shell has one too.", "Energies are from the Fermi level, and states are counted down to −17 eV. A shell may have gaps between its marks, so its centre is a mean and needn't be a level. Weight in a distant band can pull a mark far out, and the centre too.", "Densities of states are of both spins, and are converged to about 5%, except beside narrow peaks and in dips. Those at the Fermi level are averaged over about 0.1 eV, so beside a steep edge they take in its tail.", "The rest of the states lies in shells that aren't named, such as most elements' outer s, or in no orbital, as between the atoms. Most metals' empty p shells aren't projected on, so their neighbours' counts and shares take in part of that weight.", "The d shell of Sc is wide enough to take in part of the neighbours' states, so its weight in the filled states and at the Fermi level can be too high."], "values": {"filled_shells": {"Sc 3d": {"electrons_per_atom": 1.8, "centre_eV": -1.38, "lower_mark_eV": -4.8, "upper_mark_eV": -0.2}, "Nb 4d": {"electrons_per_atom": 4.5, "centre_eV": -1.9, "lower_mark_eV": -4.6, "upper_mark_eV": -0.4}, "Al 3p": {"electrons_per_atom": 2.2, "centre_eV": -2.79, "lower_mark_eV": -6.3, "upper_mark_eV": -0.7}}, "states_at_the_fermi_level_per_eV_per_atom": 0.36, "mean_states_per_eV_per_atom_in_ranges_from_the_fermi_level": {"−1.5 to 0 eV": 0.79, "−0.3 to 0 eV": 0.57, "0 to 0.3 eV": 0.29, "0 to 1.5 eV": 0.49}, "shares_at_the_fermi_level_percent": {"Nb 4d": 52, "Sc 3d": 21, "Al 3p": 21, "the rest": 7}, "states_at_the_fermi_level_per_eV_per_atom_of_its_element": {"Sc 3d": 0.54, "Nb 4d": 0.66, "Al 3p": 0.13}}, "structure": {"cell": {"a": 6.766, "c": 5.448}, "sites": [["Sc", "2a", 0, 0, 0], ["Nb", "4d", 0, 0.5, 0.25], ["Al", "8h", 0.3031, 0.3031, 0]], "relaxed_in": "r²SCAN", "starting_structure": "a calculated one, made by putting other elements into a structure from the Materials Project or the Crystallography Open Database and relaxing it with the learned potential PET-OMat"}, "ground_state": {"method": "r²SCAN", "program": "our DFT code", "energy_above_hull_meV_per_atom": 17, "magnetic_order": "none"}, "notes_on_the_results": {"notes": ["Within 1.5 eV of the Fermi level the density of states, per eV and atom and averaged over about 0.1 eV, is highest (0.97) at −1.00 eV. It stays above half of that from −2.43 to −0.08 eV, which reaches beyond those 1.5 eV. Within 1.5 eV of the Fermi level it is lowest (0.28) at +0.25 eV."]}, "run_times": {"this_property": ["Our DFT code, r²SCAN single point with density of states (7 atoms, 9×9×9 k-mesh, 16×16×16 k-mesh for the density of states): 9 s on 16 vCPUs (AMD EPYC)."]}}